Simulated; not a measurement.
{"formula": "CsRbGd2S4", "space_group": "P-6m2", "property": "Mössbauer parameters", "of": {"nucleus": "155Gd"}, "method": {"name": "r²SCAN+rVV10", "program": "dft", "known_error": "In our tests its isomer shifts missed 17 measured ones by 0.02 mm/s on average, of a range of 0.7."}, "notes": ["The parameters are for atoms at rest. Velocities are for the γ ray of 86.5 keV. The coupling is eQVzz, for the ground level's tabulated quadrupole moment Q of +1270 mb (Stone, IAEA, INDC(NDS)-0833, 2021).", "The isomer shift is against a source in SmPd₃, from the density at the nucleus by a straight line that is fitted to the measured shifts of 17 sites. Thirteen of those sites are in closely related silicides, and none is in an oxide. In our tests on three metals, Vzz was 0.4 to 1.6 times the measured one.", "Spin–orbit coupling is left out, which can move the gradients at and beside Gd. In our tests it moved some heavy elements' by next to nothing, and Bi's in Bi₂Se₃ by over half.", "The gradients are those of the magnetic state, whose order, uneven filling of the orbitals or slight distortion can give a site a gradient or an asymmetry that the structure's symmetry forbids.", "The remaining notes are on the crystal's structure and ground state.", "The gap in r²SCAN+rVV10 is typically 20 to 30% too narrow, by our tests.", "r²SCAN+rVV10 can choose the wrong magnetic order, or give one to a crystal that really has none."], "values": {"sites": {"Gd": {"isomer_shift_mm_per_s": 0.51, "quadrupole_coupling_mm_per_s": 2.29, "Vzz_1e21_V_per_m2": 5.2, "asymmetry": 0.01, "Vzz_axis": "along c"}}}, "structure": {"cell": {"a": 4.094, "c": 15.633}, "sites": [["Cs", "1a", 0, 0, 0], ["Rb", "1d", "1/3", "2/3", 0.5], ["Gd", "2i", "2/3", "1/3", 0.2566], ["S", "2g", 0, 0, 0.3516], ["S", "2h", "1/3", "2/3", 0.1616]], "relaxed_in": "r²SCAN+rVV10", "starting_structure": "a calculated one from the Open Quantum Materials Database"}, "ground_state": {"method": "r²SCAN+rVV10", "program": "dft", "energy_above_hull_meV_per_atom": 0, "magnetic_order": "antiferromagnetic"}, "notes_on_the_results": {"notes": ["No hyperfine field is given, since in our tests at Eu and Gd its contact part was 3 to 8 times the whole measured field."]}, "run_times": {"this_property": ["r²SCAN+rVV10 single point with electric field gradients (16 atoms, 200 k-points, spin-polarised): 47 s on 16 vCPUs (Intel Xeon)."]}}